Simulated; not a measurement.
{"material": "amorphous SiO₂/largely crystalline HfO₂ with an oxide layer of 50% Lu and 50% Pm", "family": "dipole layers between amorphous silica and largely crystalline hafnia", "design": {"dopant": "Lu", "codopant": "Pm", "share": 50}, "added_cations_1e14_per_cm2": {"Lu": 3.63, "Pm": 3.63}, "method": "Learned potentials made this structure. NEP89 quenched the two films, and PET-MAD relaxed them, and then, with every mass set to 25 u, melted the middle of the stack at 5000 K, held it at 3200 K for 4.5 ps, cooled it to 1400 K in 9 ps and then to 100 K, and relaxed it. r²SCAN in our DFT code at 500 eV (PAW, Γ point, dipole correction) then relaxed it for up to 12 steps, towards 0.12 eV/Å. Atoms tagged 0 stayed where the potentials put them, and those tagged 2 moved as one body. The undoped stacks' and crystalline oxides' values were calculated beforehand in our DFT code, with the same PAW files. A threshold shift is the vacuum step of a blank, which is the same stack with a layer of HfO₂, less this stack's. The learned potential is poor for open 4f shells, so it melted La in place of Pm, and only the DFT relaxation tells the two apart. There Pm is trivalent, with its 4f electrons held in the core, so their levels are left out of the gap.", "check_against_measurements": "This method missed its check: for six elements, differences between mean shifts were 0.32 V off, where 0.25 was allowed and predicting no change gives 0.44. That supports a large change's direction, and not its size. The other quantities are unchecked. No measured shift was compared for Lu. No measured shift was compared for Pm.", "limits": "There is no silicon channel, gate metal or fixed charge, and the layer was put at the interface by hand. The potentials have no explicit long-range electrostatics. PET-MAD's energies favour large dipoles more than r²SCAN's do, so it probably exaggerates differences between layers. The slab's free faces can set its gap. The melt's height is fixed by an assumed volume for each oxide, which the added thickness mostly repeats.", "note": "This is one small glass. Its step scatters from glass to glass by 0.6 to 1.2 V, depending on the layer, so only the mean of many is a prediction. A state's shares are as our DFT code divides it among the atoms, and another division would give other shares.", "caution": "Some of these results are doubtful; see the notes after them.", "zero_of_the_shifts": "The blank only adds HfO₂ to HfO₂, which should shift nothing, yet its vacuum step lies 0.26 ± 0.05 V from that of the stack with no layer, for an unknown cause. So the zero of these shifts is unsure by about that much, and those from the blank were mostly more negative than the measured ones.", "threshold_shift_of_all_cells_V": {"mean": -0.48, "standard_error": 0.073, "cells": 127, "mean_from_the_stack_with_no_layer": -0.215}, "r2SCAN": {"vacuum_step_hafnia_less_silica_eV": -1.508, "slab_gap_eV": 3.705, "highest_filled_state_shares": {"O": 0.9, "Si": 0.02, "Hf": 0.0, "Pm": 0.0, "Lu": 0.07}, "lowest_empty_state_shares": {"O": 0.45, "Si": 0.0, "Hf": 0.54, "Pm": 0.0, "Lu": 0.0}, "threshold_shift_V": 0.417, "largest_force_left_eV_per_angstrom": 0.166, "dopants": {"Lu": {"effective_coordination_number": 4.82, "oxygen_bond_angstrom": 2.194, "share_of_its_oxygens_on_Si": 0.58, "share_of_its_oxygens_on_Hf": 0.37}, "Pm": {"effective_coordination_number": 5.07, "oxygen_bond_angstrom": 2.372, "share_of_its_oxygens_on_Si": 0.42, "share_of_its_oxygens_on_Hf": 0.53}}, "Si_O_Si_bridges": 41, "oxygens_on_one_Si": 14, "O_O_bonds": 0}, "structure_from_the_learned_potentials": {"cell_angstrom": [10.5, 10.5, 29.0], "elements": "O O O Si O O Si Si O O O O O O Si O O Si Si O O O Si O O Si Si Si Si O O O Si Si O O O O O O O O O Si O Si O O O O O O Si Si Si O Si O Si O Si O O Si O Si Si O O O O O O O Hf Hf O O O Hf O O O Hf O Hf Hf O O O O Hf O Hf O O Hf O Hf O Hf O O Hf O Hf O O O O O O Hf O O O O Hf Hf Hf O O O O O Hf O Hf O O O Hf Hf Hf O O Hf O Hf O O O O O O O O O O Pm O O O O Pm O O Pm Lu Lu O Pm Lu Lu", "tags": "01010100010011000111100111110000001010000111001100110011100000001111001121211112211112222111111121111222212212222111221122211112121121122122112111111111111111111111", "positions_angstrom": [[1.491, 1.993, 8.641], [3.121, 3.87, 10.238], [9.067, 2.102, 5.135], [1.516, 5.253, 15.805], [9.126, 8.83, 7.292], [4.07, 8.939, 10.151], [10.117, 4.784, 8.016], [3.852, 3.66, 6.304], [1.049, 8.034, 7.359], [6.271, 8.36, 8.741], [8.272, 7.332, 5.292], [5.706, 0.946, 7.862], [3.817, 1.371, 9.733], [0.498, 10.11, 8.573], [5.2, 6.271, 6.918], [8.322, 10.027, 5.097], [3.523, 3.583, 7.864], [0.831, 0.784, 9.59], [3.201, 4.895, 11.51], [1.811, 5.796, 11.341], [0.663, 3.616, 11.919], [2.605, 4.09, 5.391], [10.39, 8.672, 8.295], [0.058, 1.302, 12.907], [9.76, 5.94, 11.951], [9.327, 1.048, 11.893], [7.685, 8.551, 9.666], [4.714, 2.911, 13.296], [1.323, 4.971, 5.766], [8.034, 4.657, 5.488], [4.728, 7.453, 5.912], [4.507, 6.543, 8.366], [7.152, 0.854, 8.613], [3.943, 8.838, 6.208], [1.885, 0.071, 10.648], [4.949, 4.838, 6.214], [10.291, 4.801, 9.62], [9.481, 3.463, 7.312], [6.614, 1.457, 5.416], [8.233, 0.871, 7.394], [0.058, 4.29, 5.026], [7.593, 10.187, 9.661], [2.788, 5.726, 14.909], [4.639, 8.159, 8.82], [1.112, 4.947, 7.394], [1.286, 8.006, 5.747], [3.893, 1.84, 14.173], [6.962, 4.35, 11.079], [4.82, 10.1, 5.782], [6.773, 6.34, 7.179], [8.819, 10.161, 12.632], [8.138, 2.128, 12.01], [9.26, 3.594, 5.695], [5.319, 1.043, 6.271], [2.982, 2.697, 9.119], [4.044, 10.301, 12.138], [6.911, 2.773, 11.134], [9.29, 6.03, 7.377], [9.034, 8.709, 5.668], [0.013, 8.662, 5.018], [8.076, 6.075, 6.296], [2.578, 8.879, 5.358], [1.52, 6.485, 5.269], [8.101, 0.973, 5.771], [6.678, 9.086, 17.473], [3.534, 0.009, 10.64], [0.305, 4.996, 11.209], [9.34, 8.149, 9.506], [3.565, 8.89, 7.787], [4.25, 2.17, 5.875], [7.018, 2.121, 9.64], [9.974, 1.125, 10.393], [6.954, 5.427, 23.275], [4.064, 9.901, 18.234], [4.242, 5.664, 23.375], [2.606, 9.083, 19.266], [4.227, 6.021, 12.052], [4.141, 7.516, 19.264], [9.34, 6.792, 18.055], [4.358, 1.761, 23.414], [8.266, 0.312, 23.417], [0.574, 10.294, 17.187], [6.84, 3.876, 19.885], [8.786, 7.485, 19.8], [6.126, 6.128, 16.447], [7.023, 7.354, 22.589], [1.46, 3.62, 21.806], [5.32, 7.377, 23.808], [0.04, 3.544, 23.394], [7.178, 3.78, 17.384], [9.174, 9.006, 15.74], [3.106, 3.185, 18.439], [1.384, 0.844, 14.883], [10.267, 10.226, 14.242], [8.49, 1.317, 20.958], [4.646, 2.24, 19.035], [9.616, 9.134, 23.21], [1.324, 10.492, 19.866], [6.27, 5.357, 18.25], [9.135, 1.359, 15.576], [9.92, 0.793, 19.442], [8.082, 8.112, 23.982], [8.369, 6.237, 21.444], [9.232, 5.164, 22.969], [5.749, 2.01, 21.982], [0.046, 8.301, 17.219], [2.772, 2.17, 22.333], [4.952, 5.451, 21.56], [9.676, 9.126, 19.003], [2.388, 5.076, 22.812], [3.037, 0.053, 23.574], [8.541, 9.068, 21.5], [6.444, 3.932, 21.827], [4.372, 4.863, 18.37], [3.344, 9.521, 21.182], [2.296, 4.271, 19.977], [10.315, 6.824, 23.455], [4.231, 8.991, 23.044], [0.637, 1.738, 16.562], [5.675, 8.958, 19.131], [4.689, 3.711, 23.889], [5.55, 0.072, 23.535], [8.077, 3.351, 22.873], [8.334, 0.98, 18.189], [1.626, 7.238, 20.136], [2.731, 6.122, 18.862], [8.366, 4.567, 14.513], [9.443, 1.856, 22.752], [0.969, 3.715, 15.353], [0.264, 0.406, 23.362], [2.66, 1.957, 16.963], [6.618, 2.057, 18.74], [6.886, 0.171, 21.909], [7.706, 10.435, 16.442], [0.313, 2.27, 18.469], [2.935, 7.404, 23.27], [1.745, 0.274, 21.841], [6.886, 7.151, 19.342], [1.352, 6.881, 22.063], [5.856, 8.825, 21.641], [0.408, 1.881, 21.23], [0.142, 5.207, 21.44], [0.894, 8.85, 22.178], [6.334, 0.22, 19.867], [2.038, 4.918, 17.363], [6.863, 6.991, 13.731], [3.375, 3.739, 12.712], [6.183, 1.434, 16.819], [4.367, 8.222, 14.128], [2.644, 7.997, 12.693], [5.626, 3.856, 14.252], [6.512, 10.393, 14.833], [0.89, 8.75, 13.796], [5.585, 2.319, 12.04], [6.223, 9.233, 12.905], [1.933, 7.8, 17.756], [7.282, 7.858, 11.059], [4.173, 0.33, 15.892], [7.401, 3.009, 15.367], [1.606, 2.641, 13.56], [0.37, 6.435, 15.905], [8.41, 6.439, 15.51], [7.723, 5.98, 12.052], [4.93, 6.134, 14.533]]}, "structure_after_r2SCAN": {"cell_angstrom": [10.5, 10.5, 29.0], "elements": "O O O Si O O Si Si O O O O O O Si O O Si Si O O O Si O O Si Si Si Si O O O Si Si O O O O O O O O O Si O Si O O O O O O Si Si Si O Si O Si O Si O O Si O Si Si O O O O O O O Hf Hf O O O Hf O O O Hf O Hf Hf O O O O Hf O Hf O O Hf O Hf O Hf O O Hf O Hf O O O O O O Hf O O O O Hf Hf Hf O O O O O Hf O Hf O O O Hf Hf Hf O O Hf O Hf O O O O O O O O O O Pm O O O O Pm O O Pm Lu Lu O Pm Lu Lu", "tags": "01010100010011000111100111110000001010000111001100110011100000001111001121211112211112222111111121111222212212222111221122211112121121122122112111111111111111111111", "positions_angstrom": [[1.491, 1.993, 8.641], [3.088, 3.896, 10.197], [9.067, 2.102, 5.135], [1.388, 5.397, 15.487], [9.126, 8.83, 7.292], [3.908, 8.894, 10.14], [10.117, 4.784, 8.016], [3.852, 3.66, 6.304], [1.049, 8.034, 7.359], [6.231, 8.373, 8.807], [8.272, 7.332, 5.292], [5.706, 0.946, 7.862], [3.825, 1.384, 9.671], [0.556, 10.075, 8.612], [5.2, 6.271, 6.918], [8.322, 10.027, 5.097], [3.523, 3.583, 7.864], [0.811, 0.811, 9.576], [3.184, 5.019, 11.379], [1.811, 5.93, 11.184], [0.683, 3.738, 11.824], [2.605, 4.09, 5.391], [10.39, 8.672, 8.295], [0.039, 1.366, 12.691], [9.789, 6.084, 11.872], [9.252, 1.168, 11.745], [7.683, 8.559, 9.702], [4.685, 3.07, 13.126], [1.323, 4.971, 5.766], [8.034, 4.657, 5.488], [4.728, 7.453, 5.912], [4.507, 6.543, 8.366], [7.152, 0.854, 8.613], [3.943, 8.838, 6.208], [1.878, 0.184, 10.69], [4.949, 4.838, 6.214], [10.27, 4.841, 9.6], [9.481, 3.463, 7.312], [6.614, 1.457, 5.416], [8.233, 0.871, 7.394], [0.058, 4.29, 5.026], [7.564, 10.2, 9.676], [2.689, 5.926, 14.654], [4.607, 8.145, 8.835], [1.112, 4.947, 7.394], [1.286, 8.006, 5.747], [3.884, 1.924, 13.91], [7.023, 4.497, 10.908], [4.82, 10.1, 5.782], [6.773, 6.34, 7.179], [8.715, 10.274, 12.438], [8.116, 2.298, 11.937], [9.26, 3.594, 5.695], [5.319, 1.043, 6.271], [2.965, 2.707, 9.097], [4.161, 10.336, 12.029], [6.915, 2.926, 11.001], [9.29, 6.03, 7.377], [9.034, 8.709, 5.668], [0.013, 8.662, 5.018], [8.076, 6.075, 6.296], [2.578, 8.879, 5.358], [1.52, 6.485, 5.269], [8.101, 0.973, 5.771], [6.983, 9.198, 17.278], [3.523, 0.048, 10.587], [0.309, 5.121, 11.142], [9.334, 8.176, 9.508], [3.565, 8.89, 7.787], [4.25, 2.17, 5.875], [7.045, 2.174, 9.568], [9.896, 1.203, 10.244], [7.004, 5.496, 22.939], [4.158, 9.91, 17.806], [4.292, 5.733, 23.039], [2.716, 9.126, 18.948], [4.221, 6.163, 11.868], [4.232, 7.512, 18.79], [9.26, 6.97, 17.715], [4.409, 1.83, 23.079], [8.316, 0.381, 23.081], [0.257, 10.549, 17.023], [6.788, 3.954, 19.546], [8.789, 7.588, 19.518], [6.076, 6.369, 16.287], [7.074, 7.423, 22.253], [1.51, 3.689, 21.47], [5.37, 7.446, 23.472], [0.09, 3.613, 23.058], [7.088, 3.976, 17.068], [9.188, 9.105, 15.402], [2.937, 3.158, 18.097], [1.342, 0.806, 14.673], [10.287, 10.188, 13.898], [8.574, 1.35, 20.648], [4.523, 2.273, 18.731], [9.666, 9.204, 22.874], [1.459, 10.576, 19.5], [6.128, 5.469, 18.037], [9.088, 1.597, 15.29], [10.043, 0.9, 19.046], [8.133, 8.181, 23.646], [8.419, 6.306, 21.108], [9.282, 5.233, 22.633], [5.799, 2.08, 21.646], [0.007, 8.452, 16.978], [2.823, 2.24, 21.997], [5.002, 5.52, 21.224], [9.777, 9.199, 18.814], [2.438, 5.146, 22.476], [3.087, 0.122, 23.238], [8.591, 9.137, 21.164], [6.494, 4.002, 21.491], [4.27, 4.835, 17.943], [3.422, 9.575, 20.848], [2.31, 4.396, 19.674], [10.365, 6.893, 23.119], [4.282, 9.06, 22.708], [0.602, 1.885, 16.21], [5.76, 9.032, 18.767], [4.739, 3.78, 23.554], [5.6, 0.141, 23.199], [8.127, 3.42, 22.537], [8.368, 1.239, 17.926], [1.788, 7.33, 19.829], [2.728, 6.144, 18.499], [8.232, 4.916, 14.192], [9.494, 1.925, 22.416], [0.911, 3.825, 15.029], [0.314, 0.475, 23.026], [2.692, 2.023, 16.514], [6.515, 2.151, 18.433], [6.936, 0.24, 21.573], [7.78, 10.657, 16.154], [0.648, 2.416, 18.174], [2.985, 7.473, 22.934], [1.796, 0.344, 21.505], [6.884, 7.225, 19.112], [1.402, 6.951, 21.727], [5.907, 8.894, 21.306], [0.474, 1.946, 20.877], [0.177, 5.285, 21.104], [0.944, 8.92, 21.842], [6.339, 0.318, 19.533], [1.872, 5.038, 17.049], [6.8, 7.219, 13.693], [3.348, 3.929, 12.626], [6.175, 1.545, 16.522], [4.32, 8.382, 13.998], [2.756, 8.056, 12.444], [5.574, 4.021, 14.09], [6.481, 10.453, 14.643], [0.891, 8.794, 13.322], [5.551, 2.532, 11.855], [6.232, 9.257, 12.779], [1.877, 7.973, 17.437], [7.296, 7.891, 11.103], [4.264, 0.41, 15.563], [7.428, 3.262, 15.078], [1.639, 2.657, 13.332], [0.216, 6.547, 15.588], [8.27, 6.724, 15.426], [7.777, 5.959, 12.166], [4.87, 6.317, 14.441]]}, "notes_on_the_results": {"known_limit": "Where our DFT code holds a lanthanide's 4f shell in the core, it uses pslibrary's PAW files with an added f projector. That projector was set by agreement with VASP, so a repeat in VASP isn't wholly independent. "}, "run_times": ["melt and quench of 2 cells with the learned potential PET-MAD, 64 runs (164 atoms): 2,799 to 5,466 s each on 4 vCPUs (AMD EPYC, Intel Xeon).", "r²SCAN relaxation in our DFT code, 128 runs (164 atoms): 192 to 1,588 s each on 16 vCPUs (AMD EPYC, Intel Xeon).", "HSE06 single point in our DFT code, 4 runs (164 atoms): 889 to 1,066 s each on 16 vCPUs (Intel Xeon)."]}